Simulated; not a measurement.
{"formula": "Fe2(SeO4)3", "space_group": "P2_1/c", "property": "electronic permittivity and Born charges", "method": {"name": "HSE06 perturbation theory, with the ions held, on the structure from r²SCAN+U (U = 2.5 eV on Fe), in its magnetic order", "program": "dft", "known_error": "In our tests of HSE06 on 15 magnetic insulators, beside four in which it gave no value or didn't finish, the electronic permittivity was typically 6% from the measured one, and no crystal's mean error was much over 10%, except in two compounds of Eu, whose values were 20 and 51% too high."}, "notes": ["The indices and the reflectance, at normal incidence, hold well below the gap and above the vibrations, and the polarisability is by Clausius and Mossotti's relation. A single permittivity is a mean over directions, and the single index and the reflectance follow from the mean electronic permittivity. The principal indices are listed lowest first, and the birefringence is their spread.", "Tensors have x along a and y in the plane of a and b, and a Born tensor is that of the atom at its site's listed position, with a row for each direction of the field. An element's sites are numbered in the structure's order.", "The structure's stability wasn't tested in HSE06.", "The remaining notes are on the crystal's structure and ground state.", "In our tests on oxides, the gap in r²SCAN with a U missed measured ones by 0.5 eV on average, and was about as often too wide as too narrow.", "r²SCAN+U can choose the wrong magnetic order, or give one to a crystal that really has none."], "values": {"electronic_permittivity": 3.44, "refractive_index": 1.85, "principal_refractive_indices": [1.837, 1.859, 1.868], "birefringence": 0.031, "reflectance_below_the_gap": 0.09, "electronic_polarisability_Å3_per_formula_unit": 24.7, "electronic_permittivity_tensor": [[3.45, 0, 0.02], [0, 3.49, 0], [0.02, 0, 3.38]], "born_charges_e": [{"site": "Fe1", "mean": 4.49, "tensor": [[4.5, -0.25, 0.64], [-0.09, 4.53, 0.39], [-0.49, 0.34, 4.43]]}, {"site": "Fe2", "mean": 4.37, "tensor": [[4.33, 0.17, 0.68], [-0.68, 4.53, -0.1], [-0.68, -0.54, 4.25]]}, {"site": "Se1", "mean": 4.18, "tensor": [[4.08, -0.05, -0.61], [-0.62, 4.0, 0.32], [0.64, -0.97, 4.47]]}, {"site": "Se2", "mean": 4.21, "tensor": [[4.14, 0.61, -0.58], [0.4, 4.25, -0.01], [0.95, -0.83, 4.24]]}, {"site": "Se3", "mean": 4.16, "tensor": [[4.42, -0.72, -0.49], [0.64, 4.61, 0.23], [0.36, 0.1, 3.45]]}, {"site": "O1", "mean": -1.72, "tensor": [[-1.14, -0.59, -0.05], [-0.76, -2.83, -0.08], [-0.16, -0.35, -1.18]]}, {"site": "O2", "mean": -1.81, "tensor": [[-2.94, -0.87, -0.18], [-0.91, -1.37, -0.11], [-0.33, -0.08, -1.1]]}, {"site": "O3", "mean": -1.86, "tensor": [[-1.26, 0.26, 0.66], [0.22, -1.44, -0.84], [0.77, -1.01, -2.9]]}, {"site": "O4", "mean": -1.78, "tensor": [[-1.27, 0.16, 0.8], [0.08, -1.15, -0.42], [0.51, -0.38, -2.91]]}, {"site": "O5", "mean": -1.75, "tensor": [[-2.87, 0.78, 0.27], [0.8, -1.29, -0.05], [0.29, -0.02, -1.09]]}, {"site": "O6", "mean": -1.77, "tensor": [[-1.47, 0.1, -0.73], [0.12, -1.1, 0.44], [-0.83, 0.38, -2.73]]}, {"site": "O7", "mean": -1.74, "tensor": [[-1.81, -0.84, -0.45], [-0.98, -2.23, -0.65], [-0.48, -0.57, -1.18]]}, {"site": "O8", "mean": -1.81, "tensor": [[-1.29, 0.84, 0.17], [0.79, -3.08, -0.26], [0.11, -0.29, -1.05]]}, {"site": "O9", "mean": -1.83, "tensor": [[-2.3, -1.01, -0.76], [-0.93, -1.89, -0.63], [-0.68, -0.57, -1.31]]}, {"site": "O10", "mean": -1.8, "tensor": [[-1.39, 0.34, -0.61], [0.4, -1.38, 0.77], [-0.84, 0.98, -2.65]]}, {"site": "O11", "mean": -1.67, "tensor": [[-1.96, 0.7, 0.59], [0.84, -1.7, -0.45], [0.46, -0.32, -1.35]]}, {"site": "O12", "mean": -1.87, "tensor": [[-1.77, -1.08, 0.64], [-0.97, -2.46, 0.94], [0.4, 0.61, -1.39]]}]}, "structure": {"cell": {"a": 8.577, "b": 8.939, "c": 14.604, "beta": 124.66}, "sites": [["Fe", "4e", 0.1308, 0.0322, 0.3828], ["Fe", "4e", 0.3675, 0.0322, 0.1155], ["Se", "4e", 0.0323, 0.6186, 0.6434], ["Se", "4e", 0.2554, 0.1242, 0.6522], ["Se", "4e", 0.4561, 0.7471, 0.9933], ["O", "4e", 0.0367, 0.7143, 0.1907], ["O", "4e", 0.1143, 0.0795, 0.6897], ["O", "4e", 0.1178, 0.0034, 0.2443], ["O", "4e", 0.1467, 0.0962, 0.5183], ["O", "4e", 0.1644, 0.6113, 0.5946], ["O", "4e", 0.1901, 0.0762, 0.9536], ["O", "4e", 0.2499, 0.6701, 0.9459], ["O", "4e", 0.2969, 0.1957, 0.1769], ["O", "4e", 0.3771, 0.1227, 0.4352], ["O", "4e", 0.45, 0.023, 0.7211], ["O", "4e", 0.4574, 0.6878, 0.3882], ["O", "4e", 0.4947, 0.6217, 0.5827]], "relaxed_in": "r²SCAN+U (U = 2.5 eV on Fe)", "starting_structure": "a calculated one from the Materials Project"}, "ground_state": {"method": "r²SCAN+U", "program": "dft", "energy_above_hull_meV_per_atom": 0, "magnetic_order": "ferrimagnetic"}, "notes_on_the_results": {"notes": ["The remaining notes are on the crystal's structure and ground state.", "Its opposed Fe moments are equal, as in an antiferromagnet, and it counts as ferrimagnetic only because no symmetry relates their sites."]}, "run_times": {"this_property": ["HSE06 single point (68 atoms, 4 k-points, spin-polarised): 2.0 min on 16 vCPUs (Intel Xeon).", "HSE06 DFPT permittivity and Born charges with their ground state (68 atoms, 4 k-points, further k-points of its own for the field's response, spin-polarised): 31 min on 32 vCPUs (Intel Xeon).", "Together these used 17 vCPU-hours."]}}